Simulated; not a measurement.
{"formula": "Ir4Zn5", "space_group": "I4/mmm", "property": "orbital make-up of the electronic states", "method": {"name": "r²SCAN, with Löwdin's projections of the states", "program": "our DFT code", "known_error": "In our tests on 61 crystals, our DFT code and VASP agreed within 0.05 eV on a centre and 1 point on a share nine times in ten, but another choice of orbitals often changes a share by 10 to 60% of itself, and typically moves a centre by 0.1 eV, or by 0.3 for an early metal's d and 0.7 for a metal's p."}, "notes": ["Our DFT code projects the states on free atoms' orbitals, made orthogonal by Löwdin's method, and our own script averages over energy, so counts and shares are approximate.", "A shell's centre is the mean energy of the middle 80% of its filled states, over all its element's atoms, and its marks are the means around their 10% and 90% points. Its count includes its share of the bonds, so a formally empty shell has one too.", "In our tests against measurement (in arXiv:1505.05245 and arXiv:2007.11150), r²SCAN put the d states of Zn and Cd 1.6 to 3.2 eV too high.", "Energies are from the Fermi level, and states are counted down to −12 eV, or −17 for Zn 3d. A shell may have gaps between its marks, so its centre is a mean and needn't be a level. Weight in a distant band can pull a mark far out, and the centre too.", "Densities of states are of both spins, and are converged to about 5%, except beside narrow peaks and in dips. Those at the Fermi level are averaged over about 0.1 eV, so beside a steep edge they take in its tail.", "The rest of the states lies in shells that aren't named, such as most elements' outer s, or in no orbital, as between the atoms. Most metals' empty p shells aren't projected on, so their neighbours' counts and shares take in part of that weight.", "These states are calculated without spin–orbit coupling, which would split Ir 5d."], "values": {"filled_shells": {"Ir 5d": {"electrons_per_atom": 8.3, "centre_eV": -2.95, "lower_mark_eV": -6.0, "upper_mark_eV": -0.6}, "Zn 3d": {"electrons_per_atom": 10.0, "centre_eV": -7.52, "lower_mark_eV": -8.1, "upper_mark_eV": -6.6}}, "states_at_the_fermi_level_per_eV_per_atom": 0.53, "mean_states_per_eV_per_atom_in_ranges_from_the_fermi_level": {"−1.5 to 0 eV": 0.7, "−0.3 to 0 eV": 0.75, "0 to 0.3 eV": 0.47, "0 to 1.5 eV": 0.38}, "shares_at_the_fermi_level_percent": {"Ir 5d": 77, "Zn 3d": 2, "the rest": 22}, "states_at_the_fermi_level_per_eV_per_atom_of_its_element": {"Ir 5d": 0.92, "Zn 3d": 0.017}}, "structure": {"cell": {"a": 7.979, "c": 3.888}, "sites": [["Ir", "8i", 0.3304, 0, 0], ["Zn", "2a", 0, 0, 0], ["Zn", "8h", 0.3306, 0.3306, 0]], "relaxed_in": "r²SCAN", "starting_structure": "a calculated one from the Alexandria database"}, "ground_state": {"method": "r²SCAN", "program": "our DFT code", "energy_above_hull_meV_per_atom": 96, "magnetic_order": "none"}, "notes_on_the_results": {"notes": ["Within 1.5 eV of the Fermi level the density of states, per eV and atom and averaged over about 0.1 eV, is highest (1.00) at −0.30 eV. It stays above half of that from −1.03 to +0.08 eV. Within 1.5 eV of the Fermi level it is lowest (0.24) at +0.95 eV."]}, "run_times": {"this_property": ["Our DFT code, r²SCAN single point with density of states (9 atoms, 10×10×10 k-mesh, 19×19×19 k-mesh for the density of states): 28 s on 16 vCPUs (AMD EPYC)."]}}